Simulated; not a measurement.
{"formula": "NaCuTe", "space_group": "P4/nmm", "property": "Seebeck coefficient against doping and temperature", "of": {"carriers": "holes"}, "method": {"name": "Boltzmann equation at a constant relaxation time, on HSE06's bands with spin–orbit coupling, as our own script fitted them to its levels and r²SCAN's", "program": "The DFT code and BoltzTraP2 26.3.1", "known_error": "In our only tests with gaps over 1 eV in r²SCAN, on three oxides and TiCoSb, whose gaps reach 2.2 eV, it fell short of all 14 measured coefficients, typically by a third."}, "notes": ["BoltzTraP2 interpolated the bands from 190 k-points that symmetry leaves distinct, and misses further points near the edges by about 1 meV.", "Each mass is that of one parabolic band with as many holes and the same conductivity or Seebeck coefficient.", "The values without an axis are for grains of all orientations side by side.", "While one sign of carrier conducts, the coefficient depends on how the relaxation time changes with energy, and not on its length. The second set of values has scattering in proportion to the density of states, which in doped crystals missed measurements by more, nearly always falling short, and sometimes had the wrong sign.", "Doping only moves the Fermi level in the static crystal's bands, which is crude at 10²¹ per cm³. Phonon drag and polarons are left out, and whether the crystal can be so doped or so heated isn't calculated.", "The remaining notes are on the crystal's structure and ground state.", "A real form can lie above another if it is made at high pressure or temperature. DFT can also misrank two forms, as r²SCAN puts rutile above anatase, and hcp Co above bcc.", "r²SCAN puts Cu's and Ag's filled d levels too high, so such a compound's gap is typically 0.6 to 1.1 eV too narrow, and can close.", "With spin–orbit coupling a gap in r²SCAN is usually too narrow, so it needn't be nearer the real one than the gap without."], "caution": "Some of these results are doubtful; see the notes after them.", "values": {"net_doping_per_cm3": [1e+18, 1e+19, 1e+20, 1e+21], "seebeck_coefficient_microvolt_per_K": {"300 K": [394, 213, 102, 43], "600 K": [542, 350, 190, 82], "900 K": [633, 437, 256, 115]}, "seebeck_coefficient_with_scattering_by_density_of_states_microvolt_per_K": {"300 K": [307, 127, 29, 15], "600 K": [426, 234, 83, 31], "900 K": [507, 312, 139, 51]}, "seebeck_coefficient_by_axis_microvolt_per_K": {"a": {"300 K": [391, 210, 101, 46], "600 K": [541, 349, 191, 87], "900 K": [636, 440, 259, 121]}, "c": {"300 K": [411, 230, 109, 22], "600 K": [551, 357, 186, 42], "900 K": [617, 420, 232, 61]}}, "conductivity_over_relaxation_time_1e18_per_ohm_m_s": {"300 K": [0.064, 0.59, 4.4, 34], "600 K": [0.048, 0.47, 4.1, 33], "900 K": [0.04, 0.4, 3.8, 31]}, "conductivity_over_relaxation_time_by_axis_1e18_per_ohm_m_s": {"a": {"300 K": [0.085, 0.78, 5.8, 45], "600 K": [0.063, 0.61, 5.4, 44], "900 K": [0.053, 0.53, 5.0, 43]}, "c": {"300 K": [0.02, 0.2, 1.7, 11], "600 K": [0.017, 0.17, 1.6, 10], "900 K": [0.014, 0.14, 1.4, 8.7]}}, "undoped_seebeck_coefficient_microvolt_per_K": {"900 K": -515}, "undoped_seebeck_coefficient_with_scattering_by_density_of_states_microvolt_per_K": {"900 K": -824}, "undoped_seebeck_coefficient_by_axis_microvolt_per_K": {"a": {"900 K": -411}, "c": {"900 K": -768}}, "undoped_conductivity_over_relaxation_time_1e18_per_ohm_m_s": {"900 K": 0.00039}, "undoped_conductivity_over_relaxation_time_by_axis_1e18_per_ohm_m_s": {"a": {"900 K": 0.00042}, "c": {"900 K": 0.00034}}, "undoped_carriers_of_each_sign_per_cm3": {"900 K": 1900000000000000.0}, "fermi_level_below_the_valence_band_top_eV": {"300 K": [-0.05, 0.02, 0.12, 0.34], "600 K": [-0.18, -0.06, 0.09, 0.33], "900 K": [-0.34, -0.16, 0.03, 0.31]}, "conductivity_mass_in_electron_masses": {"300 K": [0.44, 0.48, 0.64, 0.83], "600 K": [0.59, 0.6, 0.68, 0.86], "900 K": [0.7, 0.7, 0.74, 0.9]}, "seebeck_mass_in_electron_masses": {"300 K": [0.46, 0.5, 0.79, 1.4], "600 K": [0.73, 0.76, 0.95, 1.4], "900 K": [0.99, 1.0, 1.1, 1.4]}, "highest_power_factor_over_relaxation_time_1e10_W_per_m_K2_s": {"300 K": 6.8, "600 K": 23, "900 K": 42}, "doping_at_that_power_factor_per_cm3": {"300 K": 6e+20, "600 K": 7e+20, "900 K": 9e+20}, "seebeck_coefficient_at_that_power_factor_microvolt_per_K": {"300 K": 58, "600 K": 98, "900 K": 121}, "with_a_coefficient_of_at_least_100_microvolt_per_K": {"highest_power_factor_over_relaxation_time_1e10_W_per_m_K2_s": {"300 K": 4.6, "600 K": 23}, "doping_at_that_power_factor_per_cm3": {"300 K": 1e+20, "600 K": 6e+20}, "seebeck_coefficient_at_that_power_factor_microvolt_per_K": {"300 K": 101, "600 K": 101}}, "gap_of_these_bands_eV": 1.47}, "structure": {"origin_choice": 2, "cell": {"a": 4.361, "c": 7.106}, "sites": [["Na", "2c", 0.25, 0.25, 0.3261], ["Cu", "2a", 0.75, 0.25, 0], ["Te", "2c", 0.25, 0.25, 0.7781]], "relaxed_in": "r²SCAN", "starting_structure": "a measured one from the Crystallography Open Database"}, "ground_state": {"method": "r²SCAN", "program": "dft", "energy_above_hull_meV_per_atom": 34, "magnetic_order": "none"}, "notes_on_the_results": {"notes": ["The bands are r²SCAN's, corrected by a fit to HSE06's own levels at 51 k-points. Near the edges the fit misses a point that is left out of it by about 6 meV, on average.", "The bands have a gap of 1.47 eV, against a gap of 1.07 eV in r²SCAN with spin–orbit coupling.", "Within 0.3 eV of their top, the valence bands have maxima at Γ (one valley) and at Γ (one valley, 0.20 eV lower).", "The undoped values hang on the gap, and the coefficient above all on the assumption that electrons and holes have the same relaxation time. At 900 K they hold only for a perfect crystal, since a real one's defects can outnumber so few carriers. At 900 K the coefficient can be tens of μV/K off, since the sums count no state over 18 kT from the Fermi level. At 300 and 600 K the gap is too wide for the sums to give them.", "The highest power factor is sought among the dopings of 10¹⁷ to 10²¹ per cm³ that give the coefficient the carriers' own sign, and leave the Fermi level within 0.5 eV of the gap. At 300 and 600 K its coefficient is under 100 μV/K in size, so the carriers' own conduction of heat would leave a poor thermoelectric.", "The remaining notes are on the crystal's structure and ground state.", "Another structure of this formula, one built by analogy with a form of KCuTe, in space group P6_3/mmc, lies 16 meV per atom below the crystal."]}, "run_times": {"this_property": ["r²SCAN+SOC single point with band energies, 3 runs (6 atoms, 64 k-points): from 10 s (bands at 40 k-points) to 15 s (bands at 73 k-points) on 16 vCPUs, summing to 38 s.", "r²SCAN+SOC single point with band energies, 3 runs (6 atoms, 64 k-points): from 11 s (bands at 4 k-points) to 19 s (bands at 17 k-points) on 4 vCPUs (Intel Xeon), summing to 43 s.", "Gaussian-process model of a hybrid's correction to the bands, 3 runs: 1 to 2 s each on 4 vCPUs (AMD EPYC), summing to 5 s.", "HSE06+SOC single point with band energies, 2 runs (6 atoms, 32 k-points, light settings): 31 s (bands at 18 k-points) and 45 s (bands at 23 k-points) on 16 vCPUs (AMD EPYC).", "BoltzTraP2, band interpolation and Boltzmann transport (6 atoms, 6 bands, 190 irreducible k-points): 11 s on 4 vCPUs (AMD EPYC).", "BoltzTraP2, band interpolation and search for valleys (6 atoms, 6 bands, 190 irreducible k-points): 10 s on 4 vCPUs (AMD EPYC).", "Together these used 35 vCPU-minutes."]}}